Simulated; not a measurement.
{"material": "amorphous SiO₂/largely crystalline HfO₂ with an oxide layer of 75% Nb and 25% B", "family": "dipole layers between amorphous silica and largely crystalline hafnia", "design": {"dopant": "Nb", "codopant": "B", "share": 25}, "added_cations_1e14_per_cm2": {"B": 1.81, "Nb": 5.44}, "method": "Learned potentials made this structure. NEP89 quenched the two films, and PET-MAD relaxed them, and then, with every mass set to 25 u, melted the middle of the stack at 5000 K, held it at 3200 K for 4.5 ps, cooled it to 1400 K in 9 ps and then to 100 K, and relaxed it. r²SCAN at 500 eV (PAW, Γ point, dipole correction) then relaxed it for up to 12 steps, towards 0.12 eV/Å. Atoms tagged 0 stayed where the potentials put them, and those tagged 2 moved as one body. The undoped stacks' and crystalline oxides' values were calculated beforehand in the DFT code, with the same PAW files. A threshold shift is the vacuum step of a blank, which is the same stack with a layer of HfO₂, less this stack's.", "check_against_measurements": "This method missed its check: for six elements, differences between mean shifts were 0.32 V off, where 0.25 was allowed and predicting no change gives 0.44. That supports a large change's direction, and not its size. The other quantities are unchecked. No measured shift was compared for B. No measured shift was compared for Nb.", "limits": "There is no silicon channel, gate metal or fixed charge, and the layer was put at the interface by hand. The potentials have no explicit long-range electrostatics. PET-MAD's energies favour large dipoles more than r²SCAN's do, so it probably exaggerates differences between layers. The slab's free faces can set its gap. The melt's height is fixed by an assumed volume for each oxide, which the added thickness mostly repeats.", "note": "This is one small glass. Its step scatters from glass to glass by 0.6 to 1.2 V, depending on the layer, so only the mean of many is a prediction. A state's shares are as the DFT code divides it among the atoms, and another division would give other shares.", "zero_of_the_shifts": "The blank only adds HfO₂ to HfO₂, which should shift nothing, yet its vacuum step lies 0.26 ± 0.05 V from that of the stack with no layer, for an unknown cause. So the zero of these shifts is unsure by about that much, and those from the blank were mostly more negative than the measured ones. This layer's mean shift is negative from the blank and positive from the stack with no layer, so the calculation doesn't show which way it moves a threshold.", "threshold_shift_of_all_cells_V": {"mean": -0.247, "standard_error": 0.063, "cells": 122, "mean_from_the_stack_with_no_layer": 0.011}, "r2SCAN": {"vacuum_step_hafnia_less_silica_eV": -1.777, "slab_gap_eV": 3.287, "highest_filled_state_shares": {"Si": 0.03, "O": 0.97, "Hf": 0.0, "Nb": 0.0, "B": 0.0}, "lowest_empty_state_shares": {"Si": 0.0, "O": 0.3, "Hf": 0.06, "Nb": 0.63, "B": 0.01}, "threshold_shift_V": -0.245, "largest_force_left_eV_per_angstrom": 0.555, "dopants": {"B": {"effective_coordination_number": 2.96, "oxygen_bond_angstrom": 1.369, "share_of_its_oxygens_on_Si": 0.33, "share_of_its_oxygens_on_Hf": 0.17}, "Nb": {"effective_coordination_number": 4.14, "oxygen_bond_angstrom": 1.883, "share_of_its_oxygens_on_Si": 0.25, "share_of_its_oxygens_on_Hf": 0.5}}, "Si_O_Si_bridges": 41, "oxygens_on_one_Si": 14, "O_O_bonds": 0}, "structure_from_the_learned_potentials": {"cell_angstrom": [10.5, 10.5, 30.0], "elements": "Si O Si O Si O Si Si O O O Si O Si O O O Si O O O O Si O Si O O O O Si O O O O O O Si Si Si Si Si O O O O O Si O O O O O O O O O Si O O O Si Si O O O Si O Si O O Si Si O O Hf Hf O O Hf O Hf O O O O Hf Hf O Hf O Hf O O Hf O O O O O Hf O Hf O O O O Hf O O O O Hf O O Hf O O Hf Hf O O Hf O Hf Hf O Hf O O O Hf O O O Hf O O O O O O Hf Hf O O O O O O O O O O Nb O O Nb B Nb O O Nb Nb O O O O Nb O B", "tags": "01010000111111011111110110011001001011101000011110000010000101001101001012122112212112211222111221112121111122121111221112221212122122122212122211111111111111111111111111", "positions_angstrom": [[3.743, 9.258, 7.484], [6.77, 4.51, 9.726], [0.996, 9.025, 6.642], [5.826, 2.428, 11.17], [5.669, 6.847, 7.65], [3.729, 0.395, 7.697], [1.188, 6.043, 6.323], [9.689, 3.949, 6.091], [0.418, 9.283, 14.013], [1.822, 9.216, 16.195], [2.066, 4.809, 11.758], [8.741, 0.823, 9.461], [4.073, 5.836, 12.958], [3.756, 0.522, 14.446], [6.398, 7.084, 9.075], [8.472, 7.496, 13.751], [6.354, 2.792, 13.824], [3.636, 4.614, 12.006], [0.336, 0.679, 12.603], [8.98, 1.624, 10.842], [5.394, 10.182, 19.288], [4.771, 0.84, 13.225], [3.985, 4.706, 6.444], [0.063, 4.719, 10.198], [5.301, 2.304, 12.709], [5.349, 4.508, 5.518], [6.988, 3.467, 7.352], [7.767, 6.489, 11.286], [1.516, 10.126, 10.347], [10.188, 5.199, 8.757], [9.614, 4.097, 7.719], [0.936, 7.852, 10.402], [8.946, 6.193, 9.041], [3.477, 3.138, 6.682], [1.114, 2.393, 10.726], [4.702, 2.614, 8.764], [7.469, 6.028, 9.772], [1.806, 8.774, 14.671], [5.463, 3.505, 9.964], [4.295, 1.884, 7.38], [7.366, 6.84, 12.81], [2.595, 9.152, 6.334], [4.532, 5.652, 7.694], [8.241, 4.316, 5.386], [0.747, 9.041, 8.253], [4.359, 4.546, 10.565], [0.851, 3.914, 11.298], [9.204, 9.764, 9.85], [10.304, 3.346, 12.456], [8.18, 1.117, 6.348], [0.695, 7.567, 5.976], [9.844, 1.242, 8.357], [0.072, 10.287, 6.154], [0.232, 5.026, 5.505], [3.399, 8.376, 11.475], [2.716, 5.594, 5.919], [6.854, 4.629, 6.2], [5.634, 1.477, 6.567], [7.288, 1.22, 8.758], [6.917, 5.37, 13.43], [9.772, 1.103, 6.706], [10.356, 1.881, 11.667], [5.046, 8.304, 7.147], [3.22, 8.6, 8.877], [3.968, 3.237, 12.782], [0.243, 9.222, 9.753], [6.85, 6.189, 6.71], [2.406, 8.711, 10.289], [0.929, 5.877, 7.934], [10.278, 2.436, 5.907], [1.668, 9.164, 17.79], [7.044, 1.832, 7.262], [8.871, 10.312, 13.629], [3.013, 3.023, 22.601], [8.723, 8.952, 15.108], [1.764, 6.514, 24.188], [5.867, 4.769, 24.612], [9.692, 8.258, 20.951], [10.226, 3.073, 19.92], [0.617, 4.765, 24.614], [1.764, 3.017, 24.188], [4.184, 1.268, 21.074], [8.262, 3.016, 22.602], [5.384, 7.083, 18.328], [8.45, 10.366, 19.315], [9.676, 8.265, 23.084], [7.014, 3.017, 24.188], [10.174, 2.108, 18.153], [1.555, 6.819, 20.269], [0.62, 8.265, 24.608], [4.426, 8.269, 23.083], [5.541, 10.018, 22.798], [9.164, 4.555, 21.013], [6.088, 7.32, 16.561], [0.402, 9.988, 18.344], [0.619, 1.267, 24.611], [8.261, 6.52, 22.601], [9.809, 1.41, 20.993], [10.008, 7.768, 16.168], [4.224, 7.8, 13.142], [3.06, 4.77, 24.56], [7.195, 3.392, 20.819], [0.29, 6.513, 22.798], [2.395, 5.873, 16.805], [6.945, 7.966, 20.56], [6.107, 7.866, 12.776], [3.354, 10.039, 20.4], [4.555, 4.428, 20.918], [0.292, 3.017, 22.797], [3.01, 10.016, 22.6], [4.394, 8.346, 21.025], [9.677, 4.765, 23.085], [6.828, 5.361, 20.258], [2.139, 2.902, 16.894], [6.954, 10.04, 20.653], [1.523, 3.859, 20.176], [8.311, 1.27, 24.559], [1.763, 10.015, 24.185], [8.47, 6.608, 20.347], [3.087, 9.779, 18.337], [1.775, 0.896, 20.31], [9.677, 1.268, 23.084], [5.868, 1.267, 24.613], [7.012, 6.518, 24.187], [3.248, 2.958, 20.411], [3.061, 8.267, 24.558], [5.145, 6.598, 20.172], [3.061, 1.269, 24.553], [1.706, 8.781, 20.609], [8.308, 4.768, 24.556], [4.426, 4.768, 23.084], [7.214, 5.874, 15.981], [8.312, 8.268, 24.56], [8.261, 10.019, 22.602], [0.14, 10.14, 20.287], [5.54, 3.018, 22.799], [3.011, 6.518, 22.601], [5.869, 8.27, 24.61], [2.096, 4.428, 14.467], [0.288, 10.016, 22.798], [4.589, 7.273, 15.236], [4.429, 1.267, 23.082], [7.015, 10.018, 24.189], [5.54, 6.519, 22.796], [6.763, 1.453, 20.986], [3.215, 6.254, 19.682], [3.19, 9.512, 14.05], [8.456, 7.001, 18.283], [2.209, 7.268, 14.279], [9.006, 0.201, 16.4], [8.164, 2.937, 19.216], [4.395, 0.517, 15.934], [4.121, 2.216, 18.622], [3.216, 5.735, 15.308], [6.998, 8.934, 16.036], [2.404, 1.39, 14.439], [1.528, 2.847, 15.302], [10.172, 10.3, 13.374], [6.609, 4.347, 14.981], [10.128, 2.895, 15.356], [6.621, 1.364, 17.518], [8.59, 1.138, 17.862], [4.9, 0.802, 17.792], [4.837, 4.558, 15.583], [7.983, 3.42, 16.037], [9.851, 4.83, 16.713], [1.247, 7.633, 18.275], [10.077, 6.536, 17.533], [10.416, 5.938, 19.438], [9.315, 3.736, 16.047]]}, "structure_after_r2SCAN": {"cell_angstrom": [10.5, 10.5, 30.0], "elements": "Si O Si O Si O Si Si O O O Si O Si O O O Si O O O O Si O Si O O O O Si O O O O O O Si Si Si Si Si O O O O O Si O O O O O O O O O Si O O O Si Si O O O Si O Si O O Si Si O O Hf Hf O O Hf O Hf O O O O Hf Hf O Hf O Hf O O Hf O O O O O Hf O Hf O O O O Hf O O O O Hf O O Hf O O Hf Hf O O Hf O Hf Hf O Hf O O O Hf O O O Hf O O O O O O Hf Hf O O O O O O O O O O Nb O O Nb B Nb O O Nb Nb O O O O Nb O B", "tags": "01010000111111011111110110011001001011101000011110000010000101001101001012122112212112211222111221112121111122121111221112221212122122122212122211111111111111111111111111", "positions_angstrom": [[3.743, 9.258, 7.484], [6.733, 4.505, 9.746], [0.996, 9.025, 6.642], [5.764, 2.422, 11.218], [5.669, 6.847, 7.65], [3.729, 0.395, 7.697], [1.188, 6.043, 6.323], [9.689, 3.949, 6.091], [0.319, 9.25, 14.031], [1.612, 9.177, 16.234], [2.046, 4.784, 11.842], [8.741, 0.82, 9.459], [4.036, 5.917, 12.94], [3.598, 0.59, 14.513], [6.398, 7.084, 9.075], [8.366, 7.564, 13.772], [6.432, 2.759, 13.852], [3.628, 4.648, 12.044], [0.328, 0.618, 12.572], [9.003, 1.637, 10.826], [5.019, 10.218, 19.419], [4.697, 0.912, 13.363], [3.985, 4.706, 6.444], [0.097, 4.694, 10.186], [5.3, 2.336, 12.784], [5.349, 4.508, 5.518], [6.988, 3.467, 7.352], [7.732, 6.462, 11.312], [1.539, 10.163, 10.312], [10.188, 5.199, 8.757], [9.614, 4.097, 7.719], [0.96, 7.89, 10.427], [8.946, 6.193, 9.041], [3.477, 3.138, 6.682], [1.138, 2.385, 10.763], [4.702, 2.614, 8.764], [7.458, 6.018, 9.783], [1.718, 8.778, 14.703], [5.43, 3.493, 9.993], [4.295, 1.884, 7.38], [7.296, 6.835, 12.829], [2.595, 9.152, 6.334], [4.532, 5.652, 7.694], [8.241, 4.316, 5.386], [0.747, 9.041, 8.253], [4.307, 4.525, 10.585], [0.848, 3.904, 11.325], [9.225, 9.772, 9.867], [10.306, 3.316, 12.48], [8.18, 1.117, 6.348], [0.695, 7.567, 5.976], [9.844, 1.242, 8.357], [0.072, 10.287, 6.154], [0.232, 5.026, 5.505], [3.404, 8.457, 11.51], [2.716, 5.594, 5.919], [6.854, 4.629, 6.2], [5.634, 1.477, 6.567], [7.288, 1.22, 8.758], [6.856, 5.394, 13.509], [9.772, 1.103, 6.706], [10.368, 1.862, 11.676], [5.046, 8.304, 7.147], [3.22, 8.6, 8.877], [4.017, 3.33, 12.89], [0.266, 9.242, 9.753], [6.85, 6.189, 6.71], [2.426, 8.748, 10.3], [0.929, 5.877, 7.934], [10.278, 2.436, 5.907], [1.372, 9.058, 17.819], [7.044, 1.832, 7.262], [8.823, 10.4, 13.638], [2.531, 3.054, 22.667], [8.564, 9.041, 15.109], [1.282, 6.546, 24.253], [5.385, 4.801, 24.677], [9.117, 8.421, 21.022], [9.799, 3.074, 20.069], [0.136, 4.797, 24.68], [1.283, 3.048, 24.253], [3.716, 1.311, 21.152], [7.78, 3.048, 22.667], [5.084, 7.188, 18.35], [8.099, 10.488, 19.241], [9.194, 8.296, 23.149], [6.532, 3.049, 24.254], [9.852, 2.155, 18.277], [1.25, 6.775, 20.362], [0.138, 8.297, 24.674], [3.945, 8.3, 23.149], [5.059, 10.05, 22.864], [8.76, 4.614, 21.088], [6.107, 7.299, 16.711], [0.071, 9.842, 18.35], [0.138, 1.299, 24.676], [7.779, 6.552, 22.667], [9.354, 1.386, 21.072], [9.691, 7.804, 16.273], [4.195, 7.857, 13.192], [2.578, 4.802, 24.625], [6.713, 3.425, 20.869], [-0.192, 6.545, 22.864], [2.727, 5.911, 16.953], [6.476, 8.035, 20.623], [6.053, 7.881, 12.732], [2.93, 10.057, 20.483], [4.178, 4.38, 20.978], [-0.19, 3.049, 22.863], [2.529, 10.048, 22.666], [3.894, 8.337, 21.091], [9.195, 4.797, 23.15], [6.416, 5.421, 20.291], [1.9, 2.959, 16.968], [6.713, 10.102, 20.657], [1.082, 3.967, 20.305], [7.829, 1.302, 24.625], [1.281, 10.047, 24.25], [8.032, 6.68, 20.431], [2.73, 9.731, 18.439], [1.331, 0.906, 20.326], [9.195, 1.299, 23.149], [5.387, 1.299, 24.679], [6.531, 6.55, 24.252], [2.822, 2.994, 20.449], [2.58, 8.299, 24.624], [4.776, 6.68, 20.169], [2.579, 1.301, 24.618], [1.246, 8.75, 20.652], [7.826, 4.8, 24.622], [3.945, 4.8, 23.15], [7.2, 5.804, 16.081], [7.83, 8.299, 24.625], [7.779, 10.05, 22.668], [-0.28, 10.148, 20.26], [5.059, 3.049, 22.865], [2.53, 6.549, 22.667], [5.388, 8.302, 24.676], [2.003, 4.551, 14.605], [-0.194, 10.048, 22.863], [4.672, 7.262, 15.263], [3.947, 1.299, 23.148], [6.533, 10.049, 24.254], [5.058, 6.551, 22.862], [6.322, 1.489, 21.026], [2.878, 6.198, 19.712], [3.072, 9.569, 14.101], [7.992, 7.084, 18.326], [2.204, 7.291, 14.36], [8.742, 0.324, 16.411], [7.79, 2.998, 19.325], [4.149, 0.513, 16.03], [3.748, 2.223, 18.715], [3.27, 5.782, 15.367], [6.865, 8.944, 16.052], [2.268, 1.489, 14.472], [1.378, 2.96, 15.34], [10.121, 10.296, 13.376], [6.592, 4.31, 15.041], [9.978, 3.041, 15.403], [6.233, 1.42, 17.608], [8.224, 1.322, 17.798], [4.545, 0.806, 17.913], [4.826, 4.472, 15.541], [7.857, 3.31, 16.321], [9.671, 4.828, 16.956], [0.997, 7.493, 18.245], [9.685, 6.6, 17.646], [9.964, 6.151, 19.582], [9.173, 3.737, 16.254]]}, "run_times": ["melt and quench of 2 cells with the learned potential PET-MAD, 64 runs (170 atoms): 2,084 to 5,626 s each on 4 vCPUs (AMD EPYC, Intel Xeon).", "r²SCAN relaxation, 126 runs (170 atoms): 123 to 1,141 s each on 16 vCPUs (AMD EPYC, Intel Xeon).", "HSE06 single point, 4 runs (170 atoms): 560 to 1,243 s each on 16 vCPUs (Intel Xeon)."]}